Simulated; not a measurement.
{"formula": "Y8AuSb3Te4", "space_group": "R-3m", "property": "Bader charges", "method": {"name": "r²SCAN+rVV10, with Bader's analysis of the density", "program": "our DFT code", "known_error": "In our tests on over 100 crystals, our DFT code's and VASP's mean charges of an element differed by 0.01 e in the median, and by about 0.3 e at most, in perchlorates, where our DFT code's match a calculation with all the electrons."}, "notes": ["Sites are numbered by element in the order of the structure's list, and are given only where an element's atoms differ by 0.05 e or more.", "A Bader charge is not an oxidation state: in a salt it's usually smaller, and in an alloy it also counts how the atoms share the space.", "Our own script averages the atoms' charges, and gives any maximum of the density on a bond between two like atoms of a non-metal or metalloid to those atoms.", "Electrons between the atoms, as in an electride, count as an atom's unless the density has a maximum there.", "The values leave out spin–orbit coupling."], "caution": "The crystal's structure or ground state is in some doubt; see the notes after the results.", "values": {"mean_charges_e": {"Y": 1.72, "Au": -2.33, "Sb": -1.85, "Te": -1.47}, "charges_of_unlike_sites_e": {"Te1": -1.41, "Te2": -1.49}, "mean_basin_volumes_Å3": {"Y": 16.9, "Au": 38.9, "Sb": 41.4, "Te": 41.5}}, "structure": {"cell": {"a": 8.66, "c": 21.439}, "sites": [["Y", "6c", 0, 0, 0.254], ["Y", "18h", 0.1602, 0.8398, 0.0775], ["Au", "3a", 0, 0, 0], ["Sb", "9e", 0.5, 0, 0], ["Te", "3b", 0, 0, 0.5], ["Te", "9d", 0.5, 0, 0.5]], "relaxed_in": "r²SCAN+rVV10", "starting_structure": "a calculated one from the Alexandria database"}, "ground_state": {"method": "r²SCAN+rVV10", "program": "our DFT code", "energy_above_hull_meV_per_atom": 27, "magnetic_order": "ferromagnetic", "kind_of_order_is_decided_in_this_method": false}, "notes_on_the_results": {"notes": ["The remaining notes are on the crystal's structure and ground state.", "The magnetic order is undecided, since the lowest states are too close to rank with confidence. DFT often gives a metal weak moments that the real one lacks, so this one's may not be real."]}, "run_times": {"this_property": ["Our DFT code, r²SCAN+rVV10 single point with Bader charges (16 atoms, 8×8×8 k-mesh, spin-polarised): 2.9 min on 16 vCPUs (Intel Xeon)."]}}